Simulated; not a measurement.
{"formula": "Rb2Al2O(AsO4)2", "space_group": "P-1", "property": "orbital make-up of the electronic states", "method": {"name": "r²SCAN, with Löwdin's projections of the states", "program": "our DFT code", "known_error": "In our tests on 61 crystals, our DFT code and VASP agreed within 0.05 eV on a centre and 1 point on a share nine times in ten, but another choice of orbitals often changes a share by 10 to 60% of itself, and typically moves a centre by 0.1 eV, or by 0.3 for an early metal's d and 0.7 for a metal's p."}, "notes": ["Our DFT code projects the states on free atoms' orbitals, made orthogonal by Löwdin's method, and our own script averages over energy, so counts and shares are approximate.", "A shell's centre is the mean energy of the middle 80% of its filled states, over all its element's atoms, and its marks are the means around their 10% and 90% points. Its count includes its share of the bonds, so a formally empty shell has one too.", "What a shell has below the lowest energy that is counted, as in the 2s bands of N, O and F, is left out, so its count can be short.", "Energies are from the valence-band top, and states are counted down to −12 eV, or −17 for Rb 4p and As 4s. A shell may have gaps between its marks, so its centre is a mean and needn't be a level. Weight in a distant band can pull a mark far out, and the centre too.", "The shares of the highest filled and the lowest empty state are means over any states that are degenerate with them. Those within 0.3 eV can differ, since a flatter band nearby can outweigh that state.", "These states are calculated without spin–orbit coupling, which would split Rb 4p.", "The remaining notes are on the crystal's structure and ground state.", "The gap in r²SCAN is typically 20 to 30% too narrow, by our tests."], "caution": "Some of these results are doubtful; see the notes after them.", "values": {"filled_shells": {"Rb 4p": {"electrons_per_atom": 6.0, "centre_eV": -8.23, "lower_mark_eV": -8.4, "upper_mark_eV": -8.0}, "Al 3p": {"electrons_per_atom": 0.7, "centre_eV": -3.36, "lower_mark_eV": -7.0, "upper_mark_eV": -0.9}, "As 4s": {"electrons_per_atom": 0.5, "centre_eV": -8.34, "lower_mark_eV": -8.7, "upper_mark_eV": -6.5}, "As 4p": {"electrons_per_atom": 1.2, "centre_eV": -4.5, "lower_mark_eV": -5.9, "upper_mark_eV": -2.0}, "O 2p": {"electrons_per_atom": 5.1, "centre_eV": -2.04, "lower_mark_eV": -5.7, "upper_mark_eV": -0.2}}, "shares_within_0.3_eV_of_the_valence_band_top_percent": {"O 2p": 96, "As 4p": 1, "Al 3p": 1, "the rest": 2}, "shares_within_0.3_eV_of_the_conduction_band_bottom_percent": {"O 2p": 14, "As 4s": 13, "Al 3p": 1, "the rest": 72}, "shares_of_the_highest_filled_state_percent": {"O 2p": 97, "Al 3p": 1, "the rest": 2}, "shares_of_the_lowest_empty_state_percent": {"O 2p": 12, "As 4s": 11, "the rest": 76}}, "structure": {"cell": {"a": 4.954, "b": 7.191, "c": 7.826, "alpha": 96.04, "beta": 107.45, "gamma": 108.18}, "sites": [["Rb", "2i", 0.2059, 0.8093, 0.6567], ["Al", "2i", 0.174, 0.2344, 0.9774], ["As", "2i", 0.3761, 0.6558, 0.2365], ["O", "1a", 0, 0, 0], ["O", "2i", 0.0313, 0.6775, 0.2008], ["O", "2i", 0.3023, 0.4048, 0.1913], ["O", "2i", 0.3919, 0.2261, 0.5549], ["O", "2i", 0.496, 0.7564, 0.0722]], "relaxed_in": "r²SCAN", "starting_structure": "a calculated one from the Open Quantum Materials Database"}, "ground_state": {"method": "r²SCAN", "program": "our DFT code", "energy_above_hull_meV_per_atom": 21, "magnetic_order": "none"}, "notes_on_the_results": {"notes": ["The highest energy at which Rb 4p holds most of the states is −7.80 eV, and the next band begins 1.60 eV above that.", "The rest of the states lies in shells that aren't named, such as most elements' outer s, or in no orbital, as between the atoms. At the conduction-band bottom it is so large that the named shells are a poor description. Most metals' empty p shells aren't projected on, so their neighbours' counts and shares take in part of that weight.", "The remaining notes are on the crystal's structure and ground state.", "The crystal lies 21 meV per atom above another structure of this formula, one built by analogy with a form of Rb₂Cr₂As₂O₉, in space group Pnma."]}, "run_times": {"this_property": ["Our DFT code, r²SCAN single point with density of states (15 atoms, 96 k-points, 936-point k-mesh for the density of states): 64 s on 16 vCPUs (Intel Xeon)."]}}